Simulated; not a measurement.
{"formula": "CuTaS3", "space_group": "Pnma", "property": "Seebeck coefficient against doping and temperature", "of": {"carriers": "electrons"}, "method": {"name": "Boltzmann equation at a constant relaxation time, on r²SCAN's bands with spin–orbit coupling", "program": "The DFT code and BoltzTraP2 26.3.1", "known_error": "In our tests on 18 doped crystals with gaps under 1 eV in r²SCAN, it missed 76 measured coefficients by 24 μV/K in the median, and nine in ten by under 100. Our checks add no k-points between the lines that a note describes, so a value can occasionally be off by several times what they show, above all where many bands cross near an edge, as in a supercell."}, "notes": ["The undoped values hang on the gap, and the coefficient above all on the assumption that electrons and holes have the same relaxation time. At 300 K they hold only for a perfect crystal, since a real one's defects can outnumber so few carriers.", "Each mass is that of one parabolic band with as many electrons and the same conductivity or Seebeck coefficient. Those are of the electrons alone, and count the undoped crystal's own among them.", "While one sign of carrier conducts, the coefficient depends on how the relaxation time changes with energy, and not on its length. The second set of values has scattering in proportion to the density of states, which in doped crystals missed measurements by more, nearly always falling short, and sometimes had the wrong sign.", "The highest power factor is sought among the dopings of 10¹⁷ to 10²¹ per cm³ that give the coefficient the carriers' own sign, and leave the Fermi level within 0.5 eV of the gap.", "Doping only moves the Fermi level in the static crystal's bands, which is crude at 10²¹ per cm³. Phonon drag and polarons are left out, and whether the crystal can be so doped or so heated isn't calculated.", "The remaining notes are on the crystal's structure and ground state.", "r²SCAN puts Cu's and Ag's filled d levels too high, so such a compound's gap is typically 0.6 to 1.1 eV too narrow, and can close."], "caution": "Some of these results are doubtful; see the notes after them.", "structure": {"cell": {"a": 9.555, "b": 3.509, "c": 11.871}, "sites": [["Cu", "4c", 0.2289, 0.25, 0.2138], ["Ta", "4c", 0.3937, 0.25, 0.8679], ["S", "4c", 0.2765, 0.25, 0.4011], ["S", "4c", 0.4196, 0.25, 0.0985], ["S", "4c", 0.4164, 0.25, 0.6765]], "relaxed_in": "r²SCAN", "starting_structure": "a measured one from the Crystallography Open Database"}, "values": {"net_doping_per_cm3": [1e+18, 1e+19, 1e+20, 1e+21], "seebeck_coefficient_microvolt_per_K": {"300 K": [-618, -420, -228, -60], "600 K": [-292, -482, -298, -113], "900 K": [-45, -179, -324, -148]}, "seebeck_coefficient_with_scattering_by_density_of_states_microvolt_per_K": {"300 K": [-578, -380, -192, -68], "600 K": [-356, -464, -279, -104], "900 K": [-158, -260, -314, -138]}, "seebeck_coefficient_by_axis_microvolt_per_K": {"a": {"300 K": [-581, -383, -186, -11], "600 K": [63, -404, -239, -49], "900 K": [235, 118, -230, -76]}, "b": {"300 K": [-633, -435, -243, -67], "600 K": [-427, -501, -312, -121], "900 K": [-155, -270, -340, -156]}, "c": {"300 K": [-596, -398, -204, -45], "600 K": [-174, -449, -270, -89], "900 K": [130, -17, -282, -117]}}, "conductivity_over_relaxation_time_1e18_per_ohm_m_s": {"300 K": [0.019, 0.19, 1.9, 16], "600 K": [0.038, 0.18, 1.7, 16], "900 K": [0.39, 0.43, 1.7, 15]}, "conductivity_over_relaxation_time_by_axis_1e18_per_ohm_m_s": {"a": {"300 K": [0.014, 0.14, 1.3, 5.3], "600 K": [0.029, 0.091, 0.83, 4.6], "900 K": [0.29, 0.27, 0.63, 3.8]}, "b": {"300 K": [0.04, 0.4, 4.1, 42], "600 K": [0.08, 0.42, 4.1, 41], "900 K": [0.83, 0.97, 4.2, 41]}, "c": {"300 K": [0.0028, 0.028, 0.26, 1.5], "600 K": [0.0049, 0.021, 0.2, 1.5], "900 K": [0.053, 0.053, 0.17, 1.3]}}, "undoped_seebeck_coefficient_microvolt_per_K": {"300 K": -68, "600 K": -28, "900 K": -28}, "undoped_seebeck_coefficient_with_scattering_by_density_of_states_microvolt_per_K": {"300 K": -172, "600 K": -134, "900 K": -143}, "undoped_seebeck_coefficient_by_axis_microvolt_per_K": {"a": {"300 K": 466, "600 K": 316, "900 K": 246}, "b": {"300 K": -515, "600 K": -215, "900 K": -140}, "c": {"300 K": 4, "600 K": 106, "900 K": 147}}, "undoped_conductivity_over_relaxation_time_1e18_per_ohm_m_s": {"300 K": 3.5e-05, "600 K": 0.033, "900 K": 0.39}, "undoped_conductivity_over_relaxation_time_by_axis_1e18_per_ohm_m_s": {"a": {"300 K": 4.5e-05, "600 K": 0.032, "900 K": 0.3}, "b": {"300 K": 5.5e-05, "600 K": 0.062, "900 K": 0.82}, "c": {"300 K": 5.4e-06, "600 K": 0.0046, "900 K": 0.054}}, "undoped_carriers_of_each_sign_per_cm3": {"300 K": 980000000000000.0, "600 K": 1e+18, "900 K": 1.3e+19}, "fermi_level_above_the_conduction_band_bottom_eV": {"300 K": [-0.12, -0.06, 0.0, 0.12], "600 K": [-0.27, -0.18, -0.06, 0.12], "900 K": [-0.29, -0.26, -0.13, 0.1]}, "conductivity_mass_in_electron_masses": {"300 K": [1.5, 1.5, 1.5, 1.7], "600 K": [1.6, 1.6, 1.6, 1.8], "900 K": [1.7, 1.7, 1.7, 1.8]}, "seebeck_mass_in_electron_masses": {"300 K": [2.6, 2.6, 2.6, 2.1], "600 K": [2.4, 2.4, 2.3, 2.1], "900 K": [2.2, 2.2, 2.1, 2.0]}, "highest_power_factor_over_relaxation_time_1e10_W_per_m_K2_s": {"300 K": 11, "600 K": 22, "900 K": 34}, "doping_at_that_power_factor_per_cm3": {"300 K": 3e+20, "600 K": 5e+20, "900 K": 8e+20}, "seebeck_coefficient_at_that_power_factor_microvolt_per_K": {"300 K": -151, "600 K": -165, "900 K": -163}, "gap_of_these_bands_eV": 0.61}, "ground_state": {"method": "r²SCAN", "program": "dft", "energy_above_hull_meV_per_atom": 0, "magnetic_order": "none"}, "notes_on_the_results": {"notes": ["The undoped crystal's own electrons and holes change the coefficient by 10 μV/K or more up to 10¹⁹ per cm³ at 600 K and up to 10²⁰ at 900 K, and the second set's often at heavier doping and lower temperature too. Those values hang on the gap, and on giving electrons and holes the same relaxation time. r²SCAN usually makes a gap too narrow.", "The bands have a gap of 0.61 eV, against a gap of 0.62 eV without spin–orbit coupling.", "Within 0.3 eV of their bottom, the conduction bands have minima at the zone-boundary point k = (0, 0, 0.5) (one valley, shared by 2 bands), at Γ (one valley, 0.17 eV higher) and at Γ (one valley, 0.23 eV higher). Here k is in the reciprocal axes of the conventional cell. Valleys with a barrier of under 15 meV between them count as one. Where two bands cross, the interpolation can make the crossing look like a valley.", "The sums count the calculated bands' states within 1.2 eV of the band edges, with BoltzTraP2's limit on the Fermi function's argument (fd._FD_XMAX) set to 60. For the second set, our script finds the mean squared velocity at each energy in bins of 0.005 meV, on up to eight randomly shifted k-meshes.", "BoltzTraP2 interpolated the bands from 490 k-points that symmetry leaves distinct, and misses further points near the edges by about 1 meV. The crystal's lattice planes lie up to 11.9 Å apart, so each k-point near a band edge was put on a line of 16 across the zone, at right angles to those planes. As a check, the sums were repeated with lines of half as many, and with a Fourier series that is smoother from one line to the next, each time with other random shifts. That changes the given tables of Seebeck coefficients and conductivities by 4% or less, with a coefficient's size taken as at least 86 μV/K and at most 500.", "The values without an axis are for grains of all orientations side by side. It can conduct under 5% as well along c as it does at best, so the coefficient there is of little use, and a few carriers of the other sign can set it."]}, "run_times": {"this_property": ["r²SCAN+SOC single point with band energies, 3 runs (20 atoms, 60 k-points): from 28 s (bands at 28 k-points) to 1.7 min (bands at 106 k-points) on 16 vCPUs (AMD EPYC), summing to 2.9 min.", "r²SCAN+SOC single point with band energies, 2 runs (20 atoms, 60 k-points): 3.4 min (bands at 161 k-points) and 3.5 min (bands at 162 k-points) on 16 vCPUs (Intel Xeon).", "BoltzTraP2, band interpolation and Boltzmann transport, 3 runs (20 atoms, 18 bands): from 12 s (261 irreducible k-points) to 20 s (490 irreducible k-points) on 4 vCPUs (AMD EPYC), summing to 51 s.", "BoltzTraP2, band interpolation and search for valleys (20 atoms, 18 bands, 173 irreducible k-points): 2 s on 4 vCPUs (AMD EPYC).", "Together these used 2.7 vCPU-hours."]}}